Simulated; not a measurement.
{"formula": "CuBr", "space_group": "F-43m", "property": "the optical frequencies, with the atoms that move in each", "method": {"name": "lattice dynamics at Γ, starting from the crystal as relaxed in PBE0", "program": "our DFT code", "run_in": "PBE0", "as_run": ["Our DFT code calculated the vibrations at Γ by perturbation theory in PBE0, for the relaxed crystal."], "in_general": "The harmonic frequencies at the zone centre of the primitive cell are calculated in the ground state's own method and magnetic order, for a metal or an insulator. They leave out the longitudinal shift, anharmonicity and the rest of the zone, so they can't show that a crystal is stable. Against 15 or more crystals' measurements, r²SCAN's and HSE06's highest frequency was typically 2 or 3% off, more if soft. Our DFT code gives the force constants, or VASP the forces on displaced atoms, from which our own scripts take them. The scripts impose the crystal's symmetry and the acoustic sum rule, and find the modes."}, "notes": ["Our DFT code calculated the vibrations at Γ by perturbation theory in PBE0, for the relaxed crystal."], "structure": {"cell": {"a": 5.726}, "sites": [["Cu", "4a", 0, 0, 0], ["Br", "4c", 0.25, 0.25, 0.25]], "relaxed_in": "PBE0", "starting_structure": "a measured one from the Crystallography Open Database"}, "values": {"lowest_optical_vibration_at_Γ_in_cm⁻¹": 126, "highest_vibration_at_Γ_without_the_longitudinal_shift_in_cm⁻¹": 126}, "notes_on_the_results": {"notes": ["Optical vibrations at Γ in cm⁻¹: 126 (×3). Its kinetic energy is 56% Cu and 44% Br. In a polar crystal these are the transverse frequencies.", "Each element's frequency in cm⁻¹, if one of its atoms moved in every primitive cell, all in step, with the other atoms held, as a root mean square over sites and directions: Cu 94 and Br 84. The root mean square of all the frequencies at Γ, with the three acoustic ones as zero, is 89 cm⁻¹."]}, "run_times": {"this_calculation": ["Our DFT code, PBE0 DFPT Γ-point phonons with their ground state (2 atoms, 8×8×8 k-mesh): 3.0 min on 16 vCPUs (Intel Xeon)."]}}